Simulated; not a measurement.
{"formula": "BaNpO4(OH)·H2O", "space_group": "P-1", "property": "Seebeck coefficient against doping and temperature", "of": {"carriers": "electrons"}, "method": {"name": "Boltzmann equation at a constant relaxation time, on r²SCAN's bands with spin–orbit coupling", "program": "The DFT code and BoltzTraP2 26.3.1", "known_error": "In our only tests with gaps over 1 eV in r²SCAN, on three oxides and TiCoSb, whose gaps reach 2.2 eV, it fell short of all 14 measured coefficients, typically by a third."}, "notes": ["Each mass is that of one parabolic band with as many electrons and the same conductivity or Seebeck coefficient. Those are of the electrons alone, and count the undoped crystal's own among them.", "While one sign of carrier conducts, the coefficient depends on how the relaxation time changes with energy, and not on its length. The second set of values has scattering in proportion to the density of states, which in doped crystals missed measurements by more, nearly always falling short, and sometimes had the wrong sign.", "Doping only moves the Fermi level in the static crystal's bands, which is crude at 10²¹ per cm³. Phonon drag and polarons are left out, and whether the crystal can be so doped or so heated isn't calculated.", "The remaining notes are on the crystal's structure and ground state.", "Where empty 5f levels set the gap, that in r²SCAN can be far narrower than a hybrid functional's, and we haven't tested it against measurement.", "With spin–orbit coupling a gap in r²SCAN is usually too narrow, so it needn't be nearer the real one than the gap without."], "caution": "Some of these results are doubtful; see the notes after them.", "values": {"net_doping_per_cm3": [1e+18, 1e+19, 1e+20, 1e+21], "seebeck_coefficient_microvolt_per_K": {"300 K": [-775, -576, -377, -170], "600 K": [-796, -606, -408, -206], "900 K": [820, -79, -412, -218]}, "seebeck_coefficient_with_scattering_by_density_of_states_microvolt_per_K": {"300 K": [-779, -581, -382, -176], "600 K": [-641, -614, -418, -217], "900 K": [841, 839, -309, -230]}, "seebeck_coefficient_by_axis_microvolt_per_K": {"best conducting": {"300 K": [-765, -567, -367, -158], "600 K": [-779, -583, -384, -179], "900 K": [835, -269, -396, -196]}, "second": {"300 K": [-815, -617, -418, -223], "600 K": [-859, -688, -490, -289], "900 K": [855, 27, -455, -265]}, "third": {"300 K": [-929, -731, -533, -339], "600 K": [-833, -672, -474, -268], "900 K": [663, 376, -434, -256]}}, "conductivity_over_relaxation_time_1e18_per_ohm_m_s": {"300 K": [3.9e-05, 0.00039, 0.0039, 0.034], "600 K": [2.1e-05, 0.00021, 0.0021, 0.019], "900 K": [0.00056, 0.00022, 0.0014, 0.013]}, "conductivity_over_relaxation_time_by_axis_1e18_per_ohm_m_s": {"best conducting": {"300 K": [0.0001, 0.001, 0.01, 0.089], "600 K": [4.8e-05, 0.00048, 0.0047, 0.042], "900 K": [0.00095, 0.00036, 0.003, 0.027]}, "second": {"300 K": [1e-05, 0.0001, 0.001, 0.0095], "600 K": [1e-05, 9.9e-05, 0.00099, 0.01], "900 K": [0.00052, 0.00018, 0.00096, 0.0094]}, "third": {"300 K": [3.5e-06, 3.5e-05, 0.00035, 0.0035], "600 K": [4.9e-06, 4.8e-05, 0.00048, 0.0047], "900 K": [0.00021, 0.00011, 0.00043, 0.0042]}}, "undoped_seebeck_coefficient_microvolt_per_K": {"900 K": 799}, "undoped_seebeck_coefficient_with_scattering_by_density_of_states_microvolt_per_K": {"900 K": 779}, "undoped_seebeck_coefficient_by_axis_microvolt_per_K": {"best conducting": {"900 K": 798}, "second": {"900 K": 805}, "third": {"900 K": 784}}, "undoped_conductivity_over_relaxation_time_1e18_per_ohm_m_s": {"900 K": 0.0012}, "undoped_conductivity_over_relaxation_time_by_axis_1e18_per_ohm_m_s": {"best conducting": {"900 K": 0.002}, "second": {"900 K": 0.0011}, "third": {"900 K": 0.00039}}, "undoped_carriers_of_each_sign_per_cm3": {"900 K": 6.1e+17}, "fermi_level_above_the_conduction_band_bottom_eV": {"300 K": [-0.22, -0.16, -0.1, -0.04], "600 K": [-0.46, -0.34, -0.22, -0.09], "900 K": [-0.68, -0.52, -0.34, -0.16]}, "conductivity_mass_in_electron_masses": {"300 K": [720, 720, 730, 830], "600 K": [1400, 1400, 1400, 1500], "900 K": [1900, 1900, 2000, 2100]}, "seebeck_mass_in_electron_masses": {"300 K": [8.8, 8.8, 8.7, 7.4], "600 K": [5.6, 5.6, 5.5, 5.0], "900 K": [4.1, 4.1, 4.1, 3.7]}, "highest_power_factor_over_relaxation_time_1e10_W_per_m_K2_s": {"300 K": 0.1, "600 K": 0.079, "900 K": 0.064}, "doping_at_that_power_factor_per_cm3": {"300 K": 7e+20, "600 K": 1e+21, "900 K": 1e+21}, "seebeck_coefficient_at_that_power_factor_microvolt_per_K": {"300 K": -203, "600 K": -206, "900 K": -218}, "gap_of_these_bands_eV": 1.36}, "structure": {"cell": {"a": 6.79, "b": 7.009, "c": 7.406, "alpha": 89.58, "beta": 65.52, "gamma": 66.42}, "sites": [["Ba", "2i", 0.2089, 0.4601, 0.167], ["Np", "1a", 0, 0, 0], ["Np", "1h", 0.5, 0.5, 0.5], ["O", "2i", 0.0754, 0.2341, 0.9799], ["O", "2i", 0.2108, 0.4918, 0.54], ["O", "2i", 0.2475, 0.8418, 0.0712], ["O", "2i", 0.2938, 0.8658, 0.6585], ["O", "2i", 0.3207, 0.0808, 0.3245], ["O", "2i", 0.4648, 0.4384, 0.7554], ["H", "2i", 0.2667, 0.9543, 0.5612], ["H", "2i", 0.3443, 0.964, 0.2354], ["H", "2i", 0.4774, 0.061, 0.3121]], "relaxed_in": "r²SCAN", "starting_structure": "a calculated one from the Materials Project"}, "ground_state": {"method": "r²SCAN", "program": "dft", "energy_above_hull_meV_per_atom": 30, "magnetic_order": "none"}, "notes_on_the_results": {"notes": ["The undoped crystal's own electrons and holes change the coefficient by 10 μV/K or more up to 10¹⁹ per cm³ at 900 K, and the second set's often at heavier doping and lower temperature too. Those values, of which some even have their sign reversed, hang on the gap, and on giving electrons and holes the same relaxation time. r²SCAN usually makes a gap too narrow. HSE06 gives these bands a gap of 3.18 eV.", "The electrons are so heavy that they may hop rather than move in bands, which the calculation assumes.", "The bands have a gap of 1.36 eV, against a gap of 1.69 eV without spin–orbit coupling. r²SCAN puts empty f bands too low and filled ones too high, so these results would be unreliable if the narrow f bands of Np lay near a band edge, which this calculation doesn't tell.", "Within 0.3 eV of their bottom, the conduction bands have minima at the zone-boundary point k = (0, 0.5, −0.5) (one valley) and at the zone-boundary point k = (0.5, 0, 0.5) (one valley, 0.10 eV higher). Here k is in the reciprocal axes of the conventional cell. Valleys with a barrier of under 15 meV between them count as one. Where two bands cross, the interpolation can make the crossing look like a valley.", "The electrons are so heavy that their band is probably the f band of Np, so these values are unreliable.", "The sums count the calculated bands' states within 1.2 eV of the band edges, with BoltzTraP2's limit on the Fermi function's argument (fd._FD_XMAX) set to 60. For the second set, our script finds the mean squared velocity at each energy in bins of 0.005 meV, on up to eight randomly shifted k-meshes.", "BoltzTraP2 interpolated the bands from 74 k-points that symmetry leaves distinct, and misses further points near the edges by about 1 meV. As a check, the sums were repeated with those further points in the interpolation, with other random shifts. That changes the given tables of Seebeck coefficients and conductivities by 2% or less, with a coefficient's size taken as at least 86 μV/K and at most 500.", "The undoped values hang on the gap, and the coefficient above all on the assumption that electrons and holes have the same relaxation time. At 300 and 600 K so few carriers cross the gap that they aren't given.", "The values without an axis are for grains of all orientations side by side. In so low a symmetry the axes are the conductivity's principal ones, which are found anew at each doping and temperature. It can conduct under 5% as well along the third as it does at best, so the coefficient there is of little use, and a few carriers of the other sign can set it.", "The highest power factor is sought among the dopings of 10¹⁷ to 10²¹ per cm³ that give the coefficient the carriers' own sign, and leave the Fermi level within 0.5 eV of the gap. At 600 and 900 K it is still rising at one of those limits."]}, "run_times": {"this_property": ["r²SCAN+SOC single point with band energies, 2 runs (22 atoms, 36 k-points): 92 s (bands at 32 k-points) and 2.2 min (bands at 74 k-points) on 16 vCPUs (AMD EPYC).", "BoltzTraP2, band interpolation and Boltzmann transport, 2 runs (22 atoms, 12 bands): 16 s (74 irreducible k-points) and 24 s (106 irreducible k-points) on 4 vCPUs (AMD EPYC).", "BoltzTraP2, band interpolation and search for valleys (22 atoms, 12 bands, 74 irreducible k-points): 3 s on 4 vCPUs (Intel Xeon).", "Together these used 63 vCPU-minutes."]}}